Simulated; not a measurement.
{"formula": "PbS", "space_group": "Fm-3m", "property": "an insulator's gap, onset of absorption and refractive index, with and without spin–orbit coupling", "method": {"name": "an absorption spectrum with spin–orbit coupling, starting from the crystal as relaxed in r²SCAN+rVV10", "program": "dft", "settings": {"gap": "HSE06", "wavelength": 589, "thickness": 500}, "run_in": "r²SCAN with spin–orbit coupling", "in_general": "Direct transitions are summed as independent particles on r²SCAN's bands, with spin–orbit coupling and without it. Both spectra get the shift that would give the plain one the chosen gap. Excitons, local fields and phonons are left out. With HSE06's gap, it missed various papers' measurements by 0.4 eV on average, mostly too low, for 15 gaps of Tl, Pb and Bi compounds, and by +4% for eight indices. The DFT code gives the band edges and the shifted dielectric function. By standard formulas, our own scripts work out the absorption, the indices and a film's limiting efficiency under the ASTM G173 spectrum, from NREL."}, "notes": ["Optical spectrum by independent particles, in the DFT code with r²SCAN and spin–orbit coupling, on the structure that r²SCAN+rVV10 relaxed, without excitons, local fields or phonons. Each transition is smeared by 0.1 eV, which limits how well an onset is placed."], "caution": "Some of these results are doubtful; see the notes after them.", "values": {"band_gap_with_spin–orbit_coupling_in_eV": null, "excess_of_the_least_direct_gap_over_the_band_gap_with_spin–orbit_coupling_in_eV": null, "photon_energy_at_which_absorption_reaches_1_per_μm_with_spin–orbit_coupling_in_eV": null, "height_of_the_onset_of_absorption_above_the_band_gap_with_spin–orbit_coupling_in_eV": null, "spread_of_the_onset_of_absorption_between_polarisations_with_spin–orbit_coupling_in_eV": null, "absorption_coefficient_at_589_nm_with_spin–orbit_coupling_in_per_μm": null, "limiting_solar_efficiency_of_a_film_500_nm_thick_with_spin–orbit_coupling_in_%": null, "refractive_index_at_589_nm_with_spin–orbit_coupling": null, "refractive_index_at_589_nm_if_that_lies_below_the_direct_gap_with_spin–orbit_coupling": null, "long-wave_refractive_index_by_independent_particles_with_spin–orbit_coupling": null, "electronic_permittivity_by_independent_particles_with_spin–orbit_coupling": null, "birefringence_at_589_nm_with_spin–orbit_coupling": null, "birefringence_at_589_nm_if_that_lies_below_the_direct_gap_with_spin–orbit_coupling": null, "long-wave_birefringence_by_independent_particles_with_spin–orbit_coupling": null, "Abbe_number_with_spin–orbit_coupling": null}, "structure": {"cell": {"a": 5.941}, "sites": [["Pb", "4a", 0, 0, 0], ["S", "4b", 0.5, 0.5, 0.5]], "relaxed_in": "r²SCAN+rVV10", "starting_structure": "a measured one from the Crystallography Open Database"}, "notes_on_the_results": {"notes": ["Every transition is moved up by 0.17 eV, which without the coupling would make the least direct gap the same as in HSE06, 0.80 eV. The coupling narrows r²SCAN's least direct gap by 0.50 eV, to 0.13 eV, which the shift makes 0.31 eV. It narrows r²SCAN's band gap by 0.50 eV, and the same change turns HSE06's 0.80 eV into 0.31 eV.", "Averaged over polarisations, absorption reaches 1 per μm (10⁴ cm⁻¹) at 0.31 eV, which is at the band gap of 0.31 eV, and 10 per μm at 1.33 eV. At 589 nm (2.10 eV) it is 30 per μm.", "Up to 7 eV, the mean ε₂ has a peak of 29 at 3.3 eV.", "With the ions held, the mean permittivity is 20.32 in the static limit, for a long-wave index of 4.51. At 589 nm the refractive index is 4.33. That photon's energy lies above the direct gap, so the index there is the real part of a complex one, and can change fast with the wavelength. The index rises by 0.1042 from 656 to 486 nm, for an Abbe number of 32.0, which doesn't count, since the crystal absorbs at or near those wavelengths.", "Sunlight (AM1.5G) offers 68.9 mA/cm² above the band gap of 0.31 eV, of which a film 500 nm thick on a mirror, with no reflection at its front, absorbs 67.7. With only the radiative loss of a perfect absorber with that gap, the film's efficiency would be 5.3%.", "Without the coupling, by the same functional and shift, absorption would reach 1 per μm at 1.00 eV, which is 0.20 eV above its band gap of 0.80 eV; at 589 nm the absorption would be 12 per μm and the index 4.48; the film's efficiency would be 23.0%.", "The shift exceeds the unshifted direct gap with the coupling, so the strength of the absorption near the edge is uncertain. With the coupling the unshifted direct gap is under 0.15 eV. In this sum one k-point at so narrow a gap stands for its whole cell of the mesh, or is missed, so the absorption near the edge and the permittivity can be out several times over.", "These values don't count as results."]}, "run_times": {"this_calculation": ["r²SCAN single point, 2 runs (2 atoms): 1 s (9×9×9 k-mesh) and 2 s (6×6×6 k-mesh) on 4 vCPUs (Intel Xeon).", "r²SCAN single point with band energies, 2 runs (2 atoms, 432 k-points): 1 s (bands at 12 k-points) and 5 s (bands at 97 k-points) on 4 vCPUs (Intel Xeon).", "HSE06 single point with band energies (2 atoms, 7×7×7 k-mesh, bands at 1 k-point): 7 s on 16 vCPUs (Intel Xeon).", "r²SCAN+SOC single point with band energies (2 atoms, 7×7×7 k-mesh, with a search for the band edges over many further k-points): 17 s on 4 vCPUs (Intel Xeon).", "r²SCAN+SOC ground state and band symmetries (2 atoms, 6×6×6 k-mesh): 8 s on 16 vCPUs (Intel Xeon).", "r²SCAN+SOC single point with independent-particle optics (2 atoms, 8×8×8 k-mesh, 40×40×40 k-mesh for the optics, 22 empty bands): 80 s on 16 vCPUs (AMD EPYC).", "r²SCAN single point with independent-particle optics, 2 runs (2 atoms, 11 empty bands): 6 s (9×9×9 k-mesh) and 25 s (8×8×8 k-mesh, 40×40×40 k-mesh for the optics) on 4 vCPUs.", "Together these used 29 vCPU-minutes."]}}